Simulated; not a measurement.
{"formula": "Sr2CaP2", "space_group": "Cmc2_1", "property": "band gap under pressure", "method": {"name": "r²SCAN+rVV10, from cells of slightly less and more volume with the shape and atoms relaxed, at 0 K", "program": "dft", "known_error": "In our tests of r²SCAN on nine mostly stiff crystals without moments, the gap's dE/d ln V was on average 1.0 eV from the measured one and its dE/dP 7 meV per GPa, though a soft crystal's error per GPa can be many times that."}, "notes": ["The remaining notes are on the crystal's structure and ground state.", "The gap in r²SCAN+rVV10 is typically 20 to 30% too narrow, by our tests."], "structure": {"cell": {"a": 4.49, "b": 17.116, "c": 7.728}, "sites": [["Sr", "4a", 0, 0.0436, 0], ["Sr", "4a", 0, 0.2034, 0.3419], ["Ca", "4a", 0, 0.4033, 0.1477], ["P", "4a", 0, 0.1792, 0.7453], ["P", "4a", 0, 0.4407, 0.7902]], "relaxed_in": "r²SCAN+rVV10", "starting_structure": "a calculated one, made by putting other elements into a structure from the Materials Project or the Crystallography Open Database and relaxing it with the learned potential PET-OMat"}, "values": {"gap_slope_with_pressure_meV_per_GPa": -24.7, "gap_slope_with_log_volume_eV": 1.0, "least_direct_gap_slope_with_log_volume_eV": 1.0, "hydrostatic_bulk_modulus_GPa": 40.6}, "ground_state": {"method": "r²SCAN+rVV10", "program": "dft", "energy_above_hull_meV_per_atom": 23, "band_gap_eV": 1.7, "magnetic_order": "none"}, "notes_on_the_results": {"notes": ["With 2% less and more volume (steps of 0.02 in ln V), and the shape and atoms relaxed, the pressure changes by +0.84 and −0.78 GPa, which is a bulk modulus of 40.6 GPa. Each 1% of volume changes a by 0.22%, b by 0.29% and c by 0.50%.", "The r²SCAN+rVV10 gap changes by −21 meV when squeezed and by +19 meV when stretched, so dE/d ln V is 1.00 eV and dE/dP is −24.7 meV per GPa.", "The gap stays direct, so the least direct gap has nearly the same slope."]}, "run_times": {"this_property": ["r²SCAN+rVV10 relaxation in a fixed cell, 8 runs (10 atoms, 160 k-points): from 12 s (1 step) to 26 s (4 steps) on 16 vCPUs (AMD EPYC), summing to 2.3 min.", "r²SCAN+rVV10 single point with band energies, 3 runs (10 atoms, 45 k-points, bands at 30 k-points): 17 to 18 s each on 4 vCPUs (AMD EPYC), summing to 53 s.", "Together these used 40 vCPU-minutes."]}}